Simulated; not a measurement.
{"formula": "Nb2IrS6", "space_group": "C2/m", "property": "plasma frequency and Fermi velocity", "method": {"name": "r²SCAN+rVV10", "program": "The DFT code and BoltzTraP2 26.3.1", "known_error": "In our tests on 28 metals, its plasma frequencies missed the measured ones by 13% in the median and were mostly too high, most of all in the magnets Fe and FeSn, at 1.7 and 2.6 times the measured."}, "notes": ["BoltzTraP2 interpolated the bands from 851 irreducible k-points. The sums over the Fermi surface are at 300 K, without spin–orbit coupling. The plasma frequency is Drude's, unscreened. All electrons are taken to have one mean free path λ, which isn't calculated. Correlations that make electrons heavier are left out."], "caution": "Some of these results are doubtful; see the notes after them.", "structure": {"cell": {"a": 12.264, "b": 3.412, "c": 9.659, "beta": 119.34}, "sites": [["Ir", "2a", 0, 0, 0], ["Nb", "4i", 0.3468, 0, 0.6946], ["S", "4i", -0.0076, 0, 0.2467], ["S", "4i", 0.3225, 0, 0.4139], ["S", "4i", 0.3446, 0, 0.9382]], "relaxed_in": "r²SCAN+rVV10", "starting_structure": "a calculated one from the Alexandria database"}, "values": {"plasma_frequency_eV": 2.15, "rms_fermi_velocity_1e5_m_per_s": 4.66, "resistivity_times_mean_free_path_1e-16_ohm_m2": 49.4, "lowest_plasma_frequency_eV": 0.32, "highest_plasma_frequency_eV": 3.69, "resistivity_times_mean_free_path_along_best_axis_1e-16_ohm_m2": 16.9, "resistivity_times_mean_free_path_along_worst_axis_1e-16_ohm_m2": null}, "ground_state": {"method": "r²SCAN+rVV10", "program": "dft", "energy_above_hull_meV_per_atom": 71, "magnetic_order": "none"}, "notes_on_the_results": {"notes": ["The plasma frequency is 3.69 eV along b, 0.46 at 15° from the normal to the ab plane and 0.32 at 15° from a, with a root mean square of 2.15. On their own k-mesh, these sums have 0.16 states per eV and atom at the Fermi level.", "The resistivity times λ is 16.9 × 10⁻¹⁶ Ω m² along b, 1000 at 13° from the normal to the ab plane and 2300 at 13° from a, with a harmonic mean of 49.4. A product of over 999 isn't given as a value, since it is only rough, and the k-mesh's noise can make it far too low.", "Its free electrons move almost only along one direction. Such a metal often opens a gap by a Peierls distortion, which needs a larger cell or less symmetry than the relaxation allows."]}, "run_times": {"this_property": ["r²SCAN+rVV10 single point with band energies, 5 runs (9 atoms, 288 k-points): from 9 s (bands at 125 k-points) to 19 s (bands at 851 k-points) on 16 vCPUs (AMD EPYC), summing to 59 s.", "BoltzTraP2, band interpolation and Boltzmann transport, 3 runs (9 atoms, 3 bands): from 3 s (125 irreducible k-points) to 5 s (851 irreducible k-points) on 4 vCPUs (AMD EPYC), summing to 11 s.", "Together these used 16 vCPU-minutes."]}}